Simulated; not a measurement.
{"material": "amorphous Hf₀.₉La₀.₁O₁.₉₅ on Si", "family": "amorphous insulators on silicon, germanium and other cubic channels", "design": {"channel": "Si", "host": "Hf", "guest": "La", "share": 0.1, "nitrogen": 0}, "what": "one periodic stack of amorphous Hf₀.₉La₀.₁O₁.₉₅ and Si(001), with two interfaces", "formula": "Hf33La4O88Si88", "method": "A stack is periodic, with two abrupt interfaces on Si(001), and has no native oxide, interlayer, hydrogen or fixed charge. The insulator has just enough extra anions to take the electrons of the faces' cut bonds. The insulator was melted and quenched between the faces by the learned potential PET-MAD, with every mass set to 25 u, under restraints that keep the channel whole, its back bonds free of anions, the anions apart and the film unpolarised. Then r²SCAN relaxed it for up to about eight steps at one k-point, with the channel's inner planes held, and lined up the two sides by the potentials at their atoms. The insulator's edges are medians over 6 cells of the glass alone, which PET-MAD quenched and r²SCAN relaxed. They are from PBE0 with 1/ε∞ of exact exchange, in one snapshot of PET-MAD's zero-point and 300 K vibrations. The channel's edges are HSE06's at r²SCAN's lattice, with the valence edge raised as spin–orbit coupling raises r²SCAN's. The code is our DFT code, but for the channel's lattice and spin–orbit shift and the glass's ε∞, which are VASP's.", "check_against_measurements": {"summary": "This method failed its check, against internal photoemission from one group on 12 channels and photoemission from seven groups on silicon. Between channels, a change in the insulator's conduction edge over the channel's valence edge was 0.68 eV off (root mean square), where 0.5 was allowed and predicting no change gives 0.70. A change of insulator was 0.69 eV off for electrons, against 0.64, and 0.87 for holes, against 0.92. Without silica, both were about twice as far off as predicting no change. Against internal photoemission, the conduction edges of insulators other than silica lay 0.5 eV too low on silicon, on average, and 0.5 eV too high on germanium. Barriers for holes were 0.7 eV too high on average, and Al₂O₃'s and HfO₂'s on silicon 0.9 to 2.3 eV too high. Nine of the alloy channels weren't compared, SiGe among them. The channel's gap, which the barrier for electrons subtracts, is unchecked, as are the density, the permittivity and the bonds.", "properties": {}}, "caveats": ["The potential feels no long-range field, and it sets where the ions near the interface end up, and so the interface's dipole. Melting eight pairs again in r²SCAN moved their mean barriers by up to 0.7 eV, and the standard errors leave that out.", "A stack has a gap if r²SCAN gives it over 0.3 eV at its one k-point. The others are averaged in, and the mean is unsound if they are the majority.", "By our own rule, a cell is partly crystallised if its cations' strongest Bragg peak is over half a perfect crystal's. Glassy ones have 0.15 to 0.4 of it, and some lie between.", "The hybrid's gaps of these glasses can miss those of real films by about 2 eV either way. Silica's is 9.9 eV against a measured 8.9 (Afanas'ev and Stesmans, 2000)."], "against_photoemission": "This very pair wasn't compared. In the check's HfO₂ on Si, the insulator's conduction edge over the channel's valence edge is 0.65 eV below the median of 3 series of measurements (whose values span 0.1 eV), and the barrier for holes is 1.12 eV above the median of 6 series of measurements (whose values span 0.6 eV). In the check's Hf₀.₉Si₀.₁O₂ on Si, the insulator's conduction edge over the channel's valence edge is 0.25 eV below one group's measured value, and the barrier for holes is 0.63 eV above one group's measured value. This design may miss by another amount.", "this_stack": {"electron_barrier_ev": 2.0, "hole_barrier_ev": 2.96, "r2scan_gap_at_one_k_point_ev": 0.635}, "mean_of_all_stacks": {"electron_barrier_ev": 1.667, "hole_barrier_ev": 3.292, "percent_with_a_gap": 100.0}, "partly_crystallised": false, "strongest_bragg_peak_of_the_cations": 0.238, "mean_atom_of_the_channel_faces": {"bonds_to_insulator_anions": 1.938, "bonds_to_insulator_cations": 0.0, "bonds_along_the_face": 0.0, "share_with_under_four_bonds": 0.062}, "largest_force_left_ev_angstrom": 0.085, "quench_ps": 13.8, "structure_from_learned_potential": {"lattice_angstrom": [[10.88, 0.0, 0.0], [0.0, 10.88, 0.0], [0.0, 0.0, 29.696]], "sites_fractional": [["Si", 0.0283, 0.0131, 0.4609], ["Si", 0.2187, 0.2431, 0.4638], ["Si", 0.0248, 0.5119, 0.4587], ["Si", 0.227, 0.7302, 0.4585], ["Si", 0.5311, 0.0229, 0.4571], ["Si", 0.7285, 0.2253, 0.4432], ["Si", 0.5243, 0.5162, 0.4579], ["Si", 0.7337, 0.724, 0.459], ["Si", 0.129, 0.3767, 0.4113], ["Si", 0.3744, 0.1326, 0.4187], ["Si", 0.1264, 0.8729, 0.4119], ["Si", 0.3742, 0.6223, 0.4148], ["Si", 0.6246, 0.3814, 0.4083], ["Si", 0.8856, 0.1152, 0.4122], ["Si", 0.6306, 0.8727, 0.4135], ["Si", 0.8771, 0.6196, 0.4134], ["Si", 0.0007, 0.2517, 0.3667], ["Si", 0.2543, 0.0036, 0.3686], ["Si", 0.998, 0.7495, 0.367], ["Si", 0.2533, 0.5009, 0.3663], ["Si", 0.4951, 0.2482, 0.3672], ["Si", 0.751, 0.9974, 0.3664], ["Si", 0.4985, 0.7508, 0.368], ["Si", 0.7554, 0.5019, 0.365], ["Si", 0.125, 0.125, 0.3206], ["Si", 0.375, 0.375, 0.3206], ["Si", 0.125, 0.625, 0.3206], ["Si", 0.375, 0.875, 0.3206], ["Si", 0.625, 0.125, 0.3206], ["Si", 0.875, 0.375, 0.3206], ["Si", 0.625, 0.625, 0.3206], ["Si", 0.875, 0.875, 0.3206], ["Si", 0.0, 0.0, 0.2748], ["Si", 0.25, 0.25, 0.2748], ["Si", 0.0, 0.5, 0.2748], ["Si", 0.25, 0.75, 0.2748], ["Si", 0.5, 0.0, 0.2748], ["Si", 0.75, 0.25, 0.2748], ["Si", 0.5, 0.5, 0.2748], ["Si", 0.75, 0.75, 0.2748], ["Si", 0.125, 0.375, 0.229], ["Si", 0.375, 0.125, 0.229], ["Si", 0.125, 0.875, 0.229], ["Si", 0.375, 0.625, 0.229], ["Si", 0.625, 0.375, 0.229], ["Si", 0.875, 0.125, 0.229], ["Si", 0.625, 0.875, 0.229], ["Si", 0.875, 0.625, 0.229], ["Si", 0.0, 0.25, 0.1832], ["Si", 0.25, 0.0, 0.1832], ["Si", 0.0, 0.75, 0.1832], ["Si", 0.25, 0.5, 0.1832], ["Si", 0.5, 0.25, 0.1832], ["Si", 0.75, 0.0, 0.1832], ["Si", 0.5, 0.75, 0.1832], ["Si", 0.75, 0.5, 0.1832], ["Si", 0.125, 0.125, 0.1374], ["Si", 0.375, 0.375, 0.1374], ["Si", 0.125, 0.625, 0.1374], ["Si", 0.375, 0.875, 0.1374], ["Si", 0.625, 0.125, 0.1374], ["Si", 0.875, 0.375, 0.1374], ["Si", 0.625, 0.625, 0.1374], ["Si", 0.875, 0.875, 0.1374], ["Si", 0.0012, 0.0012, 0.0935], ["Si", 0.2495, 0.25, 0.0893], ["Si", 0.0005, 0.5004, 0.0887], ["Si", 0.2511, 0.7489, 0.0891], ["Si", 0.4988, 0.9984, 0.0876], ["Si", 0.7508, 0.2497, 0.0916], ["Si", 0.4949, 0.5012, 0.0906], ["Si", 0.7443, 0.7543, 0.0896], ["Si", 0.1256, 0.3745, 0.0406], ["Si", 0.37, 0.1213, 0.0411], ["Si", 0.1214, 0.8789, 0.0467], ["Si", 0.3726, 0.6231, 0.04], ["Si", 0.6163, 0.3658, 0.047], ["Si", 0.8809, 0.1262, 0.0475], ["Si", 0.6208, 0.8746, 0.0376], ["Si", 0.87, 0.6274, 0.0446], ["Si", 0.0185, 0.2265, 0.9967], ["Si", 0.2213, 0.0146, 0.9961], ["Si", 0.9742, 0.7811, 0.0017], ["Si", 0.2703, 0.4735, 0.9916], ["Si", 0.4798, 0.2632, 0.9957], ["Si", 0.7754, 0.9931, 0.9996], ["Si", 0.5188, 0.7179, 0.9898], ["Si", 0.7223, 0.5091, 0.0048], ["Hf", 0.0938, 0.3684, 0.5625], ["O", 0.8672, 0.4229, 0.7838], ["Hf", 0.8102, 0.5453, 0.906], ["O", 0.0425, 0.7325, 0.957], ["Hf", 0.4382, 0.8397, 0.6489], ["O", 0.6653, 0.1741, 0.8659], ["O", 0.482, 0.2492, 0.5912], ["Hf", 0.4917, 0.6217, 0.7468], ["O", 0.8686, 0.9304, 0.8155], ["O", 0.1404, 0.5153, 0.8195], ["O", 0.9991, 0.9681, 0.5114], ["O", 0.1268, 0.7361, 0.7689], ["La", 0.111, 0.3707, 0.8838], ["Hf", 0.2593, 0.918, 0.883], ["O", 0.8542, 0.3351, 0.6937], ["Hf", 0.6829, 0.4047, 0.8226], ["Hf", 0.0236, 0.0553, 0.8287], ["O", 0.8796, 0.151, 0.7828], ["Hf", 0.2692, 0.2016, 0.7986], ["O", 0.7563, 0.7651, 0.767], ["O", 0.876, 0.6644, 0.6241], ["O", 0.8094, 0.3781, 0.8743], ["O", 0.4408, 0.0062, 0.6038], ["O", 0.6498, 0.2761, 0.7736], ["O", 0.8333, 0.736, 0.8983], ["O", 0.6228, 0.0255, 0.7622], ["O", 0.1299, 0.5531, 0.5666], ["O", 0.2084, 0.0638, 0.8429], ["O", 0.3367, 0.0545, 0.7551], ["O", 0.065, 0.9085, 0.8735], ["O", 0.391, 0.3824, 0.9848], ["O", 0.6561, 0.5185, 0.5876], ["Hf", 0.9368, 0.5175, 0.6712], ["O", 0.5688, 0.7211, 0.6897], ["Hf", 0.7386, 0.0758, 0.8142], ["O", 0.873, 0.8843, 0.9851], ["O", 0.3782, 0.1791, 0.6724], ["O", 0.2806, 0.7957, 0.5031], ["Hf", 0.0597, 0.0115, 0.5746], ["O", 0.2587, 0.9509, 0.9493], ["Hf", 0.5727, 0.1328, 0.6355], ["O", 0.9826, 0.453, 0.5067], ["O", 0.0113, 0.1977, 0.5743], ["Hf", 0.6737, 0.6615, 0.6323], ["O", 0.6013, 0.2414, 0.6892], ["O", 0.0581, 0.441, 0.7243], ["O", 0.946, 0.6553, 0.7228], ["O", 0.2125, 0.7139, 0.8788], ["O", 0.7324, 0.836, 0.6496], ["O", 0.938, 0.6994, 0.8191], ["La", 0.2897, 0.3947, 0.6963], ["Hf", 0.5154, 0.4235, 0.5688], ["O", 0.17, 0.055, 0.6366], ["Hf", 0.2541, 0.6308, 0.6069], ["O", 0.1246, 0.1259, 0.9824], ["O", 0.9974, 0.1485, 0.6909], ["O", 0.0321, 0.8322, 0.5918], ["Hf", 0.1721, 0.0354, 0.7079], ["Hf", 0.3625, 0.9139, 0.547], ["O", 0.3117, 0.2869, 0.862], ["O", 0.2906, 0.887, 0.6938], ["O", 0.4255, 0.6032, 0.8208], ["O", 0.4246, 0.0095, 0.8775], ["Hf", 0.9933, 0.5513, 0.779], ["Hf", 0.6662, 0.8696, 0.7186], ["O", 0.9171, 0.0206, 0.6197], ["O", 0.5178, 0.218, 0.9454], ["O", 0.8022, 0.7598, 0.5045], ["Hf", 0.1976, 0.7268, 0.7044], ["O", 0.7721, 0.4378, 0.9595], ["Hf", 0.2559, 0.6666, 0.8128], ["O", 0.7358, 0.1822, 0.6161], ["Hf", 0.4693, 0.9467, 0.8087], ["Hf", 0.475, 0.1988, 0.8792], ["O", 0.7482, 0.5378, 0.6792], ["Hf", 0.3026, 0.1601, 0.6105], ["Hf", 0.9069, 0.2134, 0.6355], ["O", 0.4891, 0.442, 0.503], ["O", 0.2418, 0.0489, 0.5524], ["O", 0.9865, 0.5441, 0.8949], ["O", 0.6341, 0.1324, 0.4682], ["O", 0.237, 0.493, 0.9383], ["O", 0.1723, 0.2177, 0.7357], ["O", 0.6291, 0.6108, 0.9798], ["O", 0.6329, 0.5181, 0.7703], ["O", 0.382, 0.5108, 0.5948], ["O", 0.0704, 0.987, 0.766], ["Hf", 0.4946, 0.1648, 0.7394], ["O", 0.2153, 0.3068, 0.5131], ["O", 0.323, 0.8444, 0.8221], ["La", 0.9511, 0.6733, 0.5484], ["O", 0.6379, 0.9105, 0.8391], ["O", 0.1236, 0.1275, 0.4645], ["O", 0.2973, 0.8069, 0.5968], ["O", 0.9647, 0.2707, 0.9474], ["O", 0.5026, 0.4751, 0.7001], ["O", 0.7497, 0.0844, 0.9573], ["La", 0.4344, 0.5504, 0.8966], ["Hf", 0.7548, 0.7664, 0.8346], ["O", 0.4916, 0.9657, 0.5046], ["O", 0.8961, 0.1229, 0.8725], ["O", 0.9659, 0.3984, 0.6175], ["O", 0.304, 0.6009, 0.7453], ["O", 0.4678, 0.1426, 0.8114], ["O", 0.2179, 0.3215, 0.612], ["O", 0.5367, 0.756, 0.6015], ["O", 0.5482, 0.9845, 0.6806], ["O", 0.0831, 0.2449, 0.8138], ["O", 0.0605, 0.8596, 0.6934], ["Hf", 0.9147, 0.8561, 0.6489], ["O", 0.1243, 0.6047, 0.6578], ["Hf", 0.0249, 0.7327, 0.8915], ["Hf", 0.6713, 0.4005, 0.7162], ["Hf", 0.8009, 0.2164, 0.9149], ["O", 0.3461, 0.6745, 0.6655], ["O", 0.1152, 0.6323, 0.4726], ["O", 0.4628, 0.7279, 0.9397], ["O", 0.5421, 0.3808, 0.8653], ["Hf", 0.9831, 0.2653, 0.7445], ["O", 0.6237, 0.6239, 0.4693], ["Hf", 0.9505, 0.8325, 0.7581], ["O", 0.6912, 0.5888, 0.8547], ["O", 0.3847, 0.3069, 0.7575], ["O", 0.5108, 0.8075, 0.7632], ["O", 0.8463, 0.9252, 0.7132]]}, "structure_after_r2scan": {"lattice_angstrom": [[10.88, 0.0, 0.0], [0.0, 10.88, 0.0], [0.0, 0.0, 29.696]], "sites_fractional": [["Si", 0.0263, 0.0117, 0.4627], ["Si", 0.2148, 0.2429, 0.4654], ["Si", 0.0216, 0.5132, 0.4597], ["Si", 0.2234, 0.7314, 0.4591], ["Si", 0.5269, 0.0228, 0.4578], ["Si", 0.7214, 0.2198, 0.4402], ["Si", 0.5223, 0.5174, 0.459], ["Si", 0.7303, 0.7246, 0.4596], ["Si", 0.127, 0.3769, 0.4127], ["Si", 0.371, 0.1332, 0.4198], ["Si", 0.1239, 0.8738, 0.4127], ["Si", 0.3718, 0.6225, 0.4161], ["Si", 0.6221, 0.384, 0.4087], ["Si", 0.8859, 0.1146, 0.4129], ["Si", 0.6272, 0.873, 0.4142], ["Si", 0.8743, 0.6206, 0.4144], ["Si", 0.0006, 0.2516, 0.3669], ["Si", 0.2528, 0.0033, 0.3689], ["Si", 0.9971, 0.7489, 0.3673], ["Si", 0.2523, 0.5002, 0.3668], ["Si", 0.4937, 0.2467, 0.3675], ["Si", 0.749, 0.9963, 0.3666], ["Si", 0.4972, 0.7496, 0.3682], ["Si", 0.7552, 0.502, 0.3651], ["Si", 0.125, 0.125, 0.3206], ["Si", 0.375, 0.375, 0.3206], ["Si", 0.125, 0.625, 0.3206], ["Si", 0.375, 0.875, 0.3206], ["Si", 0.625, 0.125, 0.3206], ["Si", 0.875, 0.375, 0.3206], ["Si", 0.625, 0.625, 0.3206], ["Si", 0.875, 0.875, 0.3206], ["Si", 0.0, 0.0, 0.2748], ["Si", 0.25, 0.25, 0.2748], ["Si", 0.0, 0.5, 0.2748], ["Si", 0.25, 0.75, 0.2748], ["Si", 0.5, 0.0, 0.2748], ["Si", 0.75, 0.25, 0.2748], ["Si", 0.5, 0.5, 0.2748], ["Si", 0.75, 0.75, 0.2748], ["Si", 0.125, 0.375, 0.229], ["Si", 0.375, 0.125, 0.229], ["Si", 0.125, 0.875, 0.229], ["Si", 0.375, 0.625, 0.229], ["Si", 0.625, 0.375, 0.229], ["Si", 0.875, 0.125, 0.229], ["Si", 0.625, 0.875, 0.229], ["Si", 0.875, 0.625, 0.229], ["Si", 0.0, 0.25, 0.1832], ["Si", 0.25, 0.0, 0.1832], ["Si", 0.0, 0.75, 0.1832], ["Si", 0.25, 0.5, 0.1832], ["Si", 0.5, 0.25, 0.1832], ["Si", 0.75, 0.0, 0.1832], ["Si", 0.5, 0.75, 0.1832], ["Si", 0.75, 0.5, 0.1832], ["Si", 0.125, 0.125, 0.1374], ["Si", 0.375, 0.375, 0.1374], ["Si", 0.125, 0.625, 0.1374], ["Si", 0.375, 0.875, 0.1374], ["Si", 0.625, 0.125, 0.1374], ["Si", 0.875, 0.375, 0.1374], ["Si", 0.625, 0.625, 0.1374], ["Si", 0.875, 0.875, 0.1374], ["Si", 0.0017, 0.0006, 0.0943], ["Si", 0.2517, 0.2489, 0.0906], ["Si", 0.001, 0.501, 0.09], ["Si", 0.2529, 0.7481, 0.0896], ["Si", 0.5005, 0.997, 0.0881], ["Si", 0.7508, 0.2495, 0.0927], ["Si", 0.4947, 0.5008, 0.091], ["Si", 0.7457, 0.7532, 0.0894], ["Si", 0.1285, 0.3761, 0.0439], ["Si", 0.3714, 0.1205, 0.0424], ["Si", 0.1238, 0.8786, 0.0481], ["Si", 0.3744, 0.6231, 0.0401], ["Si", 0.6165, 0.3645, 0.0483], ["Si", 0.8811, 0.1274, 0.0494], ["Si", 0.6229, 0.8755, 0.0374], ["Si", 0.8735, 0.6257, 0.0445], ["Si", 0.0221, 0.2298, 0.0018], ["Si", 0.2208, 0.0164, 0.9983], ["Si", 0.9772, 0.7831, 0.0033], ["Si", 0.2702, 0.472, 0.9941], ["Si", 0.4801, 0.2632, 0.9975], ["Si", 0.779, 0.9957, 0.0009], ["Si", 0.5236, 0.7157, 0.991], ["Si", 0.7249, 0.5048, 0.0065], ["Hf", 0.0886, 0.3696, 0.5638], ["O", 0.8692, 0.4303, 0.7876], ["Hf", 0.8046, 0.5542, 0.9094], ["O", 0.0478, 0.7382, 0.9586], ["Hf", 0.4335, 0.842, 0.6497], ["O", 0.6781, 0.1799, 0.8682], ["O", 0.4758, 0.2522, 0.5948], ["Hf", 0.4906, 0.6225, 0.7505], ["O", 0.8636, 0.9452, 0.8191], ["O", 0.1357, 0.5252, 0.8227], ["O", 0.9967, 0.9638, 0.5133], ["O", 0.1244, 0.7426, 0.7706], ["La", 0.097, 0.3699, 0.8863], ["Hf", 0.2564, 0.9239, 0.8847], ["O", 0.8512, 0.3369, 0.6972], ["Hf", 0.6899, 0.4096, 0.8253], ["Hf", 0.019, 0.0641, 0.8331], ["O", 0.8823, 0.162, 0.7888], ["Hf", 0.2682, 0.2083, 0.8021], ["O", 0.7559, 0.7732, 0.7705], ["O", 0.8708, 0.6632, 0.6251], ["O", 0.8138, 0.3874, 0.8774], ["O", 0.4362, 0.0083, 0.6049], ["O", 0.6589, 0.2739, 0.7765], ["O", 0.8333, 0.7439, 0.9011], ["O", 0.616, 0.0272, 0.761], ["O", 0.1206, 0.5539, 0.5694], ["O", 0.2052, 0.0711, 0.8456], ["O", 0.3342, 0.0576, 0.7595], ["O", 0.063, 0.913, 0.8757], ["O", 0.3916, 0.3821, 0.9866], ["O", 0.6451, 0.5125, 0.5933], ["Hf", 0.9337, 0.5213, 0.6726], ["O", 0.562, 0.7214, 0.6927], ["Hf", 0.7262, 0.0909, 0.8113], ["O", 0.8769, 0.8869, 0.9873], ["O", 0.3697, 0.1762, 0.6756], ["O", 0.2745, 0.7989, 0.5042], ["Hf", 0.0544, 0.0137, 0.5768], ["O", 0.2595, 0.9534, 0.9514], ["Hf", 0.5699, 0.1333, 0.6369], ["O", 0.9788, 0.4539, 0.5079], ["O", 0.0051, 0.1989, 0.5766], ["Hf", 0.6692, 0.6599, 0.6356], ["O", 0.594, 0.2433, 0.6908], ["O", 0.0561, 0.4468, 0.7269], ["O", 0.9442, 0.6636, 0.7242], ["O", 0.2126, 0.7172, 0.8807], ["O", 0.7311, 0.8326, 0.654], ["O", 0.937, 0.7106, 0.8213], ["La", 0.288, 0.3997, 0.698], ["Hf", 0.5062, 0.4242, 0.5706], ["O", 0.1644, 0.0569, 0.6386], ["Hf", 0.2468, 0.6356, 0.6076], ["O", 0.1237, 0.1275, 0.9852], ["O", 0.9961, 0.1527, 0.6941], ["O", 0.0307, 0.8338, 0.595], ["Hf", 0.1691, 0.0411, 0.7103], ["Hf", 0.3569, 0.9182, 0.5472], ["O", 0.316, 0.2895, 0.8646], ["O", 0.2883, 0.8902, 0.6966], ["O", 0.4217, 0.6044, 0.8218], ["O", 0.4221, 0.0147, 0.8788], ["Hf", 0.9918, 0.5609, 0.7808], ["Hf", 0.6624, 0.8695, 0.7207], ["O", 0.9142, 0.0213, 0.6231], ["O", 0.5192, 0.2172, 0.9474], ["O", 0.7971, 0.7612, 0.5057], ["Hf", 0.1927, 0.7312, 0.7058], ["O", 0.7667, 0.4314, 0.9603], ["Hf", 0.2532, 0.6728, 0.8141], ["O", 0.7335, 0.1821, 0.6197], ["Hf", 0.4662, 0.9501, 0.8108], ["Hf", 0.4807, 0.2025, 0.8805], ["O", 0.7454, 0.5398, 0.6831], ["Hf", 0.2978, 0.1606, 0.6125], ["Hf", 0.9048, 0.2149, 0.6386], ["O", 0.4881, 0.4435, 0.5046], ["O", 0.2361, 0.0519, 0.5546], ["O", 0.9818, 0.5499, 0.8993], ["O", 0.6311, 0.1328, 0.4689], ["O", 0.2323, 0.489, 0.941], ["O", 0.1727, 0.2235, 0.7375], ["O", 0.6381, 0.6125, 0.9815], ["O", 0.6322, 0.5166, 0.7725], ["O", 0.3731, 0.5138, 0.5957], ["O", 0.0691, 0.9956, 0.7688], ["Hf", 0.4866, 0.1641, 0.7398], ["O", 0.2125, 0.3073, 0.5151], ["O", 0.3201, 0.8488, 0.8244], ["La", 0.9497, 0.6822, 0.548], ["O", 0.6353, 0.9219, 0.8405], ["O", 0.1194, 0.1273, 0.4686], ["O", 0.2957, 0.8101, 0.597], ["O", 0.9665, 0.2866, 0.9549], ["O", 0.499, 0.4773, 0.703], ["O", 0.7557, 0.0874, 0.9584], ["La", 0.4244, 0.5468, 0.8981], ["Hf", 0.7545, 0.779, 0.838], ["O", 0.4895, 0.9687, 0.5061], ["O", 0.9329, 0.1553, 0.8825], ["O", 0.9633, 0.3978, 0.6209], ["O", 0.3019, 0.608, 0.7465], ["O", 0.4782, 0.1457, 0.8133], ["O", 0.2132, 0.3218, 0.6138], ["O", 0.5364, 0.7573, 0.6046], ["O", 0.5456, 0.9848, 0.681], ["O", 0.0869, 0.2564, 0.8147], ["O", 0.0576, 0.8673, 0.696], ["Hf", 0.9125, 0.8563, 0.6518], ["O", 0.1184, 0.6077, 0.6595], ["Hf", 0.0253, 0.7357, 0.8934], ["Hf", 0.6683, 0.4, 0.7186], ["Hf", 0.8076, 0.2288, 0.9196], ["O", 0.3383, 0.6776, 0.6656], ["O", 0.1118, 0.6338, 0.4747], ["O", 0.4678, 0.721, 0.9406], ["O", 0.5472, 0.3845, 0.868], ["Hf", 0.9843, 0.2716, 0.7475], ["O", 0.6208, 0.6249, 0.4716], ["Hf", 0.9486, 0.8431, 0.761], ["O", 0.6954, 0.5955, 0.8555], ["O", 0.3858, 0.3095, 0.7599], ["O", 0.5117, 0.807, 0.7672], ["O", 0.8421, 0.9304, 0.7157]]}, "definitions": "The barrier for holes is the channel's valence edge less the insulator's, and that for electrons is the insulator's conduction edge less the channel's. By our own rule, the glass's valence edge passes over one filled level for every 20 anions, which in oxides usually puts it 0.2 to 0.7 eV under the highest, and with nitrogen can put it further. Its conduction edge passes over up to as many empty levels that are spread over fewer than ten atoms.", "run_times": ["r²SCAN and HSE06 on the channel's crystal in our DFT code (8 atoms): 26 s on 16 vCPUs (Intel Xeon).", "melt, quench and vibrations of the glass with PET-MAD, 6 runs (106 atoms): 1,339 to 1,938 s each on 4 vCPUs (AMD EPYC).", "r²SCAN relaxation of the glass in our DFT code, 6 runs (106 atoms): 173 to 441 s each on 16 vCPUs (AMD EPYC, Intel Xeon).", "levels of the glass in our DFT code, once with HSE06 and twice with dielectric-dependent PBE0, 6 runs (106 atoms): 516 to 2,639 s each on 16 vCPUs (AMD EPYC, Intel Xeon).", "melt and quench of the insulator on the channel with PET-MAD, 10 runs (213 atoms): 608 to 1,658 s each on 16 vCPUs (AMD EPYC, Intel Xeon).", "r²SCAN relaxation of the stack in our DFT code, 10 runs (213 atoms): 136 to 218 s each on 16 vCPUs (AMD EPYC)."]}